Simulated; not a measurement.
{"title": "CF₄ breaking the last Si–O back bond of (*O)SiF₃, on α-quartz SiO₂(0001) with 9.7 geminal silanols per nm² (after 1 HF)", "sort": "cleavage of the last back bond", "process": "chemical etching, by neutral molecules or atoms in a vacuum, with no ions, light or solvent", "equation": "(*O)SiF₃ + CF₄(g) → *OCF₃ + SiF₄(g)", "notation": "A star marks an atom that is bound to the rest of the solid, a dot a dangling bond, and (g) one molecule or atom in the gas.", "surface": "α-quartz SiO₂(0001) with 9.7 geminal silanols per nm². On the reacting Si atom, F and F took the place of OH and OH. The surface had already been through (*O)₂SiF₂ + HF(g) → (*O)SiF₃ + *OH. Each earlier step gave the lowest such product that a search found, whatever its barrier.", "molecules": ["CF₄, carbon tetrafluoride"], "series": [{"series": "A molecule breaks one of a surface atom's bonds (the proton's relay: none; the surface: α-quartz SiO₂(0001) with 9.7 geminal silanols per nm²; the site: 1; the bond: to *O (a back bond); the atom's end groups: F₃; the atom's bonds to the solid: 1; the earlier steps: 1 × HF)", "what_changes": "the etchant", "here": "CF₄"}, {"series": "A molecule breaks one of a surface atom's bonds (the etchant: CF₄; the proton's relay: none; the atom's end groups: F₃; the atom's bonds to the solid: 1; the earlier steps: 1 × HF; the kind of bond: one to the solid)", "what_changes": "the surface and its site", "here": "α-quartz SiO₂(0001) with 9.7 geminal silanols per nm²; site 1; (*O)SiF₃; bond to *O (a back bond)"}, {"series": "A molecule breaks one of a surface atom's bonds (the etchant: CF₄; the proton's relay: none; the surface: α-quartz SiO₂(0001) with 9.7 geminal silanols per nm²; the site: 1; the atom's end groups at first: F₂; the kind of bond: one to the solid; the earlier steps' gas: HF)", "what_changes": "the number of earlier steps on that atom", "here": "1, (*O)SiF₃, bond to *O (a back bond)"}], "method": {"slab": "The slab was cut from the bulk crystal, with five planes of Si. Its lowest layers are held at the bulk's places, and their cut bonds are capped with OH. Its top was annealed with the learned potential PET-MAD-S 1.6, and r²SCAN+rVV10 then chose among several forms. For this record DFT relaxed all but the 56 held atoms of the slab's 147 (Si₃₅H₂₇O₈₂F₃), in a periodic cell of 12.88 by 12.88 Å at 120° (1.44 nm²) that is 22.5 Å high. The cell's sides and the held atoms' places were set beforehand, with our DFT code, another plane-wave PAW code.", "dft": "Plane-wave PAW DFT in VASP 6.6.1, with a cutoff of 500 eV, the Γ point alone, Gaussian smearing of 0.01 eV and a dipole correction. Each gas is one molecule in a box, at the same cutoff. The PAW datasets are VASP's C_GW_new, F_GW_new, H_GW, O_GW_new and Si, whose projectors are applied in real space on slabs. Structures were converged on r²SCAN+rVV10's own forces, to 0.03 eV/Å unless a doubt says otherwise, by our optimiser, in which a learned potential only chooses the next point. Each energy is then a single point from a fresh start, with its total moment held at a whole number. Where a closed shell on a slab had orbitals that polarise easily, or a narrow gap, a start with opposed moments was tried too, and a triplet if that won, if the gap was narrow or, in r²SCAN+rVV10, if one atom had filled and empty levels close together. A molecule with a small gap was tried at other total moments. Other methods began from r²SCAN+rVV10's moments, and on a slab kept an open shell's total. The lowest state is given, and that search can miss a lower one. The values in HSE06-D3(BJ), rev-vdW-DF2 and RPBE are such single points on r²SCAN+rVV10's structures, and not those methods' own minima or saddles. RPBE has no dispersion term, so can put a state that dispersion binds, as it does a large adsorbed molecule, far too high. Short launches in RPBE start each run, seed its spins, and print the charges of r²SCAN+rVV10's orbitals, which they then hold still. Their energies and forces, of which VASP can warn, aren't used. HSE06's exact exchange is on VASP's coarser grid (PRECFOCK = Fast), which by an estimate puts about 1% of such cases off by 0.02 to 0.05 eV, or over 10% of a small value.", "search": "Paths were searched with the potential PET-MAD (PET-MAD-S 1.6, learned from r²SCAN without spin), with D3(BJ) added. From 1 choice of reacting atoms it relaxed 240 poses with the bonds half made, tried to climb from 2 of them to saddles, and drove the bonds from 78 other starts, and found 0 paths. A path, or another reaction altogether, may exist. Beside those counts, a second search from 22 new starts, with another learned potential, offered DFT no further path. The lowest product was also sought by a second search, from new starts.", "zero_point_terms": "They are harmonic, from the vibrations of 11 atoms at and around the reacting bonds, with all the others held. DFT's are from central differences of 0.03 Å, which soften the turning of an X–H, so that a free H₂'s or HF's reads up to about 200i cm⁻¹. "}, "known_errors": ["Where 17 saddles from the same search were set against experiments, mostly for small molecules on silicon and metals, r²SCAN+rVV10's energy from the gas was off by 0.38 eV on average (70% of their mean size), and too low in 16. Against seven measured activation energies of eliminations from silanes, halodisilanes and germanes in the gas, r²SCAN+rVV10 with zero-point terms was off by 0.18 eV on average (8%), and missed our mark on the changes between like reactions (0.28 eV off, or about 100% of their mean size). On those molecules ωB97M-V (7%) and CCSD(T) (5%) met our marks. The highest step of one atom's removal didn't predict the measured activation energies of eight whole etches of Si and SiO₂, and missed our mark. Three of those, all by halogens or their atoms, had a stage for which no path to a stable product was found, and the other five were off by 0.8 eV on average (about 80%). These checks, and any counts of repeated searches, are from calculations in our DFT code, another code. The quickest 26 of 28 steps that were searched afresh in both codes had the same sort of outcome, though in one a search found only a part of the path. Their r²SCAN+rVV10 barriers and other energies differed by a mean 0.018 eV (under 2%), and by at most 0.05 eV but for two reaction energies (0.13 and 0.28 eV), whose searches probably found different products. The other 2 weren't compared.", "In a random 44 steps with a whole barrier, a harder search from another seed moved that by a mean 0.04 eV (3%), and lowered no highest saddle by over 0.05 eV, but in two it found only a barrier 0.3 or 0.5 eV (5 or 48%) higher. Of eight with a partial or stray path, it lowered one by 1.05 eV (75% of those barriers' mean). Of 11 with no barrier, it gave a saddle in one. ", "Energies are electronic ones, extrapolated to no smearing, with no zero-point, thermal or entropy terms and no spin–orbit coupling. They hold for this slab and coverage, and the slab's size wasn't varied for this case.", "A surface that earlier steps prepared may not be in its lowest form. "], "reacting_bonds": {"mechanism_searched": "The reacting Si atom gains F, and the O atom from which it parts gains CF₃.", "where_the_product's_search_began": "directly", "bonds_to_form": ["Si85–F149", "O78–C148"], "bonds_to_break": ["F149–C148", "Si85–O78"]}, "outcome": "No path for this step was found, so the barrier is unknown. The search ended thus: “The search with the potential found no path.” The product is the lowest that a separate search with the potential found, relaxed by DFT.", "values": [{"quantity": "barrier", "definition": "No path was found.", "eV": null}, {"quantity": "reaction energy", "definition": "The energy of the products apart less that of the reactants apart. It's negative where the step releases energy.", "eV": {"r²SCAN+rVV10": 0.11, "HSE06-D3(BJ)": 0.26, "rev-vdW-DF2": 0.06, "RPBE": -0.14}, "agreement": "The slab's 3 methods with dispersion agree on the sign, and span 0.20 eV, or 182% of r²SCAN+rVV10's value. RPBE, without dispersion, has the opposite sign to r²SCAN+rVV10.", "zero_point_term_to_add_eV": {"r²SCAN+rVV10": -0.01}}], "states": {"about": "All of these are r²SCAN+rVV10's, unless a key names another method. An atom's number is its place in the cell, and a bonded neighbour is any atom within about 1.3 times the sum of the covalent radii, which at a saddle can be a mere contact. Stiff vibrations are the harmonic ones above 1300 cm⁻¹, of the atoms around the reacting bonds alone. A slab's gap and edges are those of the whole thin slab at its k-points, surface states and underside included, so they aren't the material's own. Where a molecule has no bound empty level, its LUMO is a state of its box. The dipole is the whole cell's, and is positive where its positive end is on top. Bader's charges are from VASP's smooth valence density, in basins that critic2 found, and in tests lay up to 0.23 e from those of our DFT code (about 6% of Si's, and 10% of H's). ", "in_order": [{"state": "the surface before the step", "is": "a minimum", "lengths_Å": {"Si85–O78": 1.58}, "bonded_neighbours_Å": {"O78": "Si85 1.58, Si66 1.62", "Si85": "F145 1.57, F146 1.58, F144 1.60, O78 1.58"}, "bader_charges_e": {"O78": -1.63, "Si85": 3.29}, "gap_eV": {"r²SCAN+rVV10": 6.26, "HSE06-D3(BJ)": 7.45}, "band_edges_from_the_vacuum_eV": {"r²SCAN+rVV10": {"highest_filled": -8.18, "lowest_empty": -1.93}, "HSE06-D3(BJ)": {"highest_filled": -9.12, "lowest_empty": -1.67}}, "dipole_e_Å": -0.07, "angles_deg": {"Si85–O78–Si66": 161}}, {"state": "the arriving gas", "is": "a molecule of CF₄", "lengths_Å": {"F149–C148": 1.32}, "bonded_neighbours_Å": {"C148": "F151 1.32, F152 1.32, F149 1.32, F150 1.32", "F149": "C148 1.32"}, "bader_charges_e": {"C148": 2.64, "F149": -0.66}, "homo_lumo_gap_eV": {"r²SCAN+rVV10": 10.78, "HSE06-D3(BJ)": 11.86}}, {"state": "the surface after the step", "is": "a minimum", "lengths_Å": {"O78–C148": 1.31}, "stiff_vibrations_per_cm": [1343], "bonded_neighbours_Å": {"O78": "C148 1.31, Si66 1.66", "C148": "O78 1.31, F150 1.35, F152 1.35, F151 1.36"}, "bader_charges_e": {"O78": -1.42, "C148": 2.55}, "gap_eV": {"r²SCAN+rVV10": 6.27, "HSE06-D3(BJ)": 7.45}, "band_edges_from_the_vacuum_eV": {"r²SCAN+rVV10": {"highest_filled": -8.04, "lowest_empty": -1.77}, "HSE06-D3(BJ)": {"highest_filled": -8.97, "lowest_empty": -1.51}}, "dipole_e_Å": 0.04}, {"state": "the leaving gas", "is": "a molecule of SiF₄", "lengths_Å": {"Si85–F149": 1.56}, "bonded_neighbours_Å": {"Si85": "F146 1.56, F145 1.56, F144 1.56, F149 1.56", "F149": "Si85 1.56"}, "bader_charges_e": {"Si85": 3.3, "F149": -0.82}, "homo_lumo_gap_eV": {"r²SCAN+rVV10": 10.5, "HSE06-D3(BJ)": 11.51}}]}, "structures": {"about": "Positions in Å of the reacting groups and the atoms that hold them, with the vacuum along +z. The minima and saddles are r²SCAN+rVV10's. The slab is periodic in its plane, so two bonded atoms may be printed a cell apart.", "the surface before the step": "Si66 4.15 0.95 12.48; O78 3.81 -0.02 13.74; Si85 3.01 -0.80 14.86; F144 3.99 -0.86 16.12; F145 2.75 -2.31 14.56; F146 1.77 -0.02 15.46", "the surface after the step": "Si66 4.16 0.94 12.50; O78 3.83 -0.21 13.66; C148 3.51 -0.26 14.92; F150 3.65 -1.52 15.38; F151 4.29 0.53 15.71; F152 2.24 0.10 15.21"}, "run_times": ["r²SCAN+rVV10 relaxation in VASP, with the learned potential PET-MAD choosing the steps (145 atoms): 900 s on 16 vCPUs (AMD EPYC).", "r²SCAN+rVV10 single point in VASP, after a rough start in RPBE, 10 runs (145 to 147 atoms): 269 to 443 s each on 32 vCPUs (AMD EPYC, Intel Xeon).", "search for the lowest product with the learned potential PET-MAD and D3(BJ), 2 runs (147 to 152 atoms): 582 to 991 s each on 16 vCPUs (AMD EPYC).", "r²SCAN+rVV10 relaxation in VASP, with the learned potential PET-MAD choosing the steps, 9 runs (145 to 147 atoms): 321 to 869 s each on 32 vCPUs (AMD EPYC, Intel Xeon).", "r²SCAN+rVV10 relaxation of a molecule in VASP, with the learned potential PET-MAD choosing the steps, 4 runs (2 to 5 atoms): 112 to 335 s each on 8 vCPUs (AMD EPYC).", "r²SCAN+rVV10 single point of a molecule in VASP, after a rough start in RPBE, 4 runs (2 to 5 atoms): 82 to 136 s each on 8 vCPUs (AMD EPYC).", "relaxations with the learned potential PET-MAD and D3(BJ) (147 atoms): 961 s on 8 vCPUs (AMD EPYC).", "search for the step's paths with the learned potential PET-MAD and D3(BJ), 2 runs (152 atoms): 16,370 to 24,787 s each on 16 vCPUs (AMD EPYC).", "starts for a second search with the learned potential PET-MAD and D3(BJ), 2 runs (152 atoms): 411 to 1,037 s each on 8 vCPUs (AMD EPYC, Intel Xeon).", "searches for saddles and their ends with a learned potential, and not DFT, 2 runs (152 atoms): 226 to 228 s each on one shared H100.", "first guesses at the step's saddles with the learned potential PET-MAD and D3(BJ) (152 atoms): 663 s on 16 vCPUs (AMD EPYC).", "relaxations with a learned potential, and not DFT (147 atoms): 16 s on one shared H100.", "checks of the proposed structures with the learned potential PET-MAD and D3(BJ) (152 atoms): 49 s on 8 vCPUs (AMD EPYC).", "rev-vdW-DF2 single point of a molecule in VASP, after a rough start in RPBE, 2 runs (5 atoms): 32 to 41 s each on 8 vCPUs (AMD EPYC).", "RPBE single point of a molecule in VASP, after a rough start in RPBE, 2 runs (5 atoms): 15 to 19 s each on 8 vCPUs (AMD EPYC).", "HSE06-D3(BJ) single point of a molecule in VASP, after a rough start in RPBE, 2 runs (5 atoms): 27 to 29 s each on 8 vCPUs (AMD EPYC).", "rev-vdW-DF2 single point in VASP, after a rough start in RPBE, 2 runs (147 atoms): 272 to 311 s each on 16 vCPUs (AMD EPYC).", "RPBE single point in VASP, after a rough start in RPBE, 2 runs (147 atoms): 257 to 297 s each on 16 vCPUs (AMD EPYC).", "HSE06-D3(BJ) single point in VASP, after a rough start in RPBE, 2 runs (147 atoms): 524 to 697 s each on 32 vCPUs (AMD EPYC).", "r²SCAN+rVV10 force constants by finite differences in VASP, 2 runs (147 atoms): 2,568 to 3,280 s each on 32 vCPUs (AMD EPYC, Intel Xeon).", "r²SCAN+rVV10 force constants by finite differences in VASP, 2 runs (5 atoms): 644 to 697 s each on 8 vCPUs (AMD EPYC)."]}